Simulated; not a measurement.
{"formula": "RbUBS4", "space_group": "P2_1/m", "property": "orbital make-up of the electronic states", "method": {"name": "r²SCAN, with Löwdin's projections of the states", "program": "our DFT code", "known_error": "In our tests on 61 crystals, our DFT code and VASP agreed within 0.05 eV on a centre and 1 point on a share nine times in ten, but another choice of orbitals often changes a share by 10 to 60% of itself, and typically moves a centre by 0.1 eV, or by 0.3 for an early metal's d and 0.7 for a metal's p."}, "notes": ["Our DFT code projects the states on free atoms' orbitals, made orthogonal by Löwdin's method, and our own script averages over energy, so counts and shares are approximate.", "A shell's centre is the mean energy of the middle 80% of its filled states, over all its element's atoms, and its marks are the means around their 10% and 90% points. Its count includes its share of the bonds, so a formally empty shell has one too.", "Energies are from the valence-band top, and states are counted down to −12 eV, or −17 for Rb 4p, U 6d, B 2p and S 3p. A shell may have gaps between its marks, so its centre is a mean and needn't be a level. Weight in a distant band can pull a mark far out, and the centre too.", "In reality the 5f states of U are much changed by spin–orbit coupling and by correlation, which are left out, so their figures are only a rough guide.", "The shares of the highest filled and the lowest empty state are means over any states that are degenerate with them. Those within 0.3 eV can differ, since a flatter band nearby can outweigh that state.", "The rest of the states lies in shells that aren't named, such as most elements' outer s, or in no orbital, as between the atoms. Most metals' empty p shells aren't projected on, so their neighbours' counts and shares take in part of that weight.", "The d shell of U is wide enough to take in part of the neighbours' states, so its weight in the filled states can be too high.", "These states are calculated without spin–orbit coupling, which would split Rb 4p.", "The remaining notes are on the crystal's structure and ground state.", "A partly filled 5f shell has several states in r²SCAN, and a calculation can end in one that is up to 0.1 eV per atom above the lowest, with another gap and another ranking of the magnetic orders.", "The ground state's moments on uranium are the spins alone, without the orbital moments that spin–orbit coupling brings. The real moments on uranium, and their order, may be quite different, or they may vanish.", "r²SCAN puts the filled 5f levels of uranium too high and the empty ones too low, so the real gap may be much wider than r²SCAN's.", "r²SCAN can choose the wrong magnetic order, or give one to a crystal that really has none."], "caution": "The crystal's structure or ground state is in some doubt; see the notes after the results.", "values": {"filled_shells": {"Rb 4p": {"electrons_per_atom": 6.0, "centre_eV": -10.93, "lower_mark_eV": -11.0, "upper_mark_eV": -10.8}, "U 6d": {"electrons_per_atom": 2.2, "centre_eV": null, "lower_mark_eV": null, "upper_mark_eV": -1.8}, "U 5f": {"electrons_per_atom": 2.9, "centre_eV": -0.65, "lower_mark_eV": -2.6, "upper_mark_eV": -0.1}, "B 2p": {"electrons_per_atom": 2.3, "centre_eV": null, "lower_mark_eV": null, "upper_mark_eV": -3.3}, "S 3p": {"electrons_per_atom": 4.5, "centre_eV": -2.83, "lower_mark_eV": -5.5, "upper_mark_eV": -1.2}}, "shares_within_0.3_eV_of_the_valence_band_top_percent": {"U 5f": 88, "S 3p": 10, "U 6d": 1, "the rest": 1}, "shares_within_0.3_eV_of_the_conduction_band_bottom_percent": {"U 5f": 86, "S 3p": 8, "U 6d": 3, "B 2p": 1, "the rest": 2}, "shares_of_the_highest_filled_state_percent": {"U 5f": 72, "S 3p": 27, "the rest": 1}, "shares_of_the_lowest_empty_state_percent": {"U 5f": 94, "U 6d": 3, "B 2p": 1, "S 3p": 1, "the rest": 2}, "other_spins_edge_below_the_valence_band_top_eV": 0.56, "other_spins_edge_above_the_conduction_band_bottom_eV": 0.86, "top_and_bottom_have_opposite_spins": false}, "structure": {"cell": {"a": 6.056, "b": 6.359, "c": 9.057, "beta": 109.59}, "sites": [["Rb", "2e", 0.2106, 0.25, 0.4371], ["U", "2e", 0.6901, 0.25, 0.948], ["B", "2e", 0.1287, 0.25, 0.83], ["S", "2e", 0.1624, 0.25, 0.0534], ["S", "2e", 0.8072, 0.25, 0.6902], ["S", "4f", 0.2944, 0.0067, 0.7928]], "relaxed_in": "r²SCAN", "starting_structure": "a calculated one from the Alexandria database"}, "ground_state": {"method": "r²SCAN", "program": "our DFT code", "energy_above_hull_meV_per_atom": 0, "magnetic_order": "ferromagnetic", "kind_of_order_is_decided_in_this_method": false}, "notes_on_the_results": {"notes": ["Part of U 6d lies far down, among the s bands, which pull its lower mark down to −13.0 eV, and can pull its centre too, which comes out at −4.84 eV, so neither is given as a value.", "Part of B 2p lies far down, among the s bands, which pull its lower mark down to −12.8 eV, and can pull its centre too, which comes out at −7.16 eV, so neither is given as a value.", "The highest energy at which Rb 4p holds most of the states is −10.79 eV, and the next band begins 3.45 eV above that.", "The remaining notes are on the crystal's structure and ground state.", "The magnetic order is undecided, since the lowest states are too close to rank with confidence."]}, "run_times": {"this_property": ["Our DFT code, r²SCAN single point with density of states (14 atoms, 100 k-points, 630-point k-mesh for the density of states, spin-polarised): 95 s on 16 vCPUs (Intel Xeon)."]}}